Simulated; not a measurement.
{"formula": "CrNbF6", "space_group": "I4/mmm", "property": "pair of antisites", "of": {"defect": "Cr and Nb on each other's sites", "charge": 0}, "method": {"name": "r²SCAN+U (U = 1 eV on Cr) supercell, relaxed in a fixed cell", "program": "dft", "known_error": "It wasn't checked against measurement; in our tests larger cells changed it by up to 0.52 eV, and may change it by more where the two atoms aren't neighbours or leave their sites."}, "notes": ["Two nearby atoms of unlike elements, from among Cr and Nb, were exchanged in an antiferromagnetic supercell of 64 atoms that repeats every 11.3 Å, and all atoms were relaxed in the fixed cell.", "Only the neutral defect was calculated, though in a crystal with a gap a charged one may cost less.", "The remaining notes are on the crystal's structure and ground state.", "A real form can lie above another if it is made at high pressure or temperature. DFT can also misrank two forms, as r²SCAN puts rutile above anatase, and hcp Co above bcc.", "r²SCAN+U can choose the wrong magnetic order, or give one to a crystal that really has none."], "caution": "Some of these results are doubtful; see the notes after them.", "values": {"energy_to_exchange_two_nearby_atoms_eV": 1.11}, "structure": {"cell": {"a": 5.659, "c": 8.593}, "sites": [["Cr", "2a", 0, 0, 0], ["Nb", "2b", 0, 0, 0.5], ["F", "4e", 0, 0, 0.2776], ["F", "8h", 0.2474, 0.2474, 0]], "relaxed_in": "r²SCAN+U (U = 1 eV on Cr)", "starting_structure": "a calculated one from the Materials Project"}, "ground_state": {"method": "r²SCAN+U", "program": "dft", "energy_above_hull_meV_per_atom": 41, "magnetic_order": "antiferromagnetic"}, "notes_on_the_results": {"notes": ["The cheapest pair is Cr–Nb (4.30 Å), whose exchange takes 1.11 eV.", "The mean distance to the atoms that were nearest to each site goes from 1.98 to 2.03 Å with Nb on Cr's site (4 F) and from 1.99 to 1.94 Å with Cr on Nb's site (6 F).", "The exchanged atoms' moments: Nb +1.0 μB, against −0.5 on its own site; Cr −2.4 μB, against −3.1 on its own site. Each is counted in a sphere whose size follows the atom's shortest bond, so part of a change can come from that. It has a net moment of 4.00 μB. The crystal's gap in r²SCAN+U is 0.93 eV, and the swap leaves no level deep in it, and no free electrons or holes. Its empty levels lie down to about 0.2 eV under the conduction band.", "With a U, electrons can settle in several states. Those beside the swap weren't fully searched, and no start moved an electron between atoms, so a lower state may have been missed.", "A learned potential (PET-OMat) finds the crystal itself ready to distort, which may be its own error, so DFT started from the undistorted crystal. Other minima weren't looked for, and one may be lower. Also relaxed: Cr–Nb (4.00 Å), 0.16 eV higher.", "The remaining notes are on the crystal's structure and ground state.", "Another structure of this formula, one built by analogy with a form of NbVF₆, in space group P-1, lies 9 meV per atom below the crystal.", "The crystal has moments on Nb, which has no U, and in our tests on such compounds the gap in r²SCAN+U was typically a third of HSE06's."]}, "run_times": {"this_property": ["The learned potential PET-OMat, relaxations of a supercell with an antisite pair (64 atoms, 2 defect positions): 46 s on 16 vCPUs (AMD EPYC).", "r²SCAN+U relaxation in a fixed cell, 5 runs (64 atoms, 2×2×2 k-mesh, spin-polarised): from 36 s (6 steps) to 79 s (7 steps) on 16 vCPUs (AMD EPYC), summing to 4.4 min.", "r²SCAN+U single point, 6 runs (spin-polarised): from 10 s (16 atoms, 300 k-points) to 1.9 min (64 atoms, 75 k-points) on 16 vCPUs (AMD EPYC), summing to 3.8 min.", "r²SCAN+U single point (16 atoms, 32 k-points, spin-polarised): 12 s on 4 vCPUs (AMD EPYC).", "Together these used 2.4 vCPU-hours.", "Its runs, timed or not, include those on the perfect crystal."]}}